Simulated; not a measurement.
{"material": "amorphous Hf₆₃Ta₁₉Y₁₂Si₆ oxide", "nominal_atomic_percent": {"Hf": 20.76, "O": 67.05, "Si": 1.98, "Ta": 6.26, "Y": 3.95}, "how_its_cells_were_made": "The learned potential PET-MAD-S 1.6 cooled 6 melts of about 99 atoms (starting temperature 4200 to 4500 K) at 93 to 99 K/ps, with its pressure corrected to DFT's, to 45% of their starting temperature, and then to 300 K in a few ps. VASP, in r²SCAN+rVV10 without spin, then relaxed each glass's atoms and volume at 0 K. Springs kept the hot anions from pairing. So fast a quench leaves more disorder than a real glass has, and the composition may really crystallise or unmix.", "cell": "Number 6 of 6. One cell's values scatter about the glass's.", "atoms_in_the_cell": {"Hf": 20, "O": 65, "Si": 2, "Ta": 6, "Y": 4}, "structure": {"method": "A learned potential's quench, last relaxed in r²SCAN+rVV10 by our DFT code.", "cubic_cell_side_angstrom": 10.659, "positions_angstrom": {"Hf": [[7.47, 2.78, 6.03], [10.65, 2.45, 6.59], [0.15, 5.34, 10.58], [6.61, 0.61, 3.0], [0.34, 10.26, 8.86], [10.5, 3.49, 3.46], [5.44, 10.33, 6.26], [6.44, 3.96, 3.13], [8.77, 9.59, 0.46], [3.56, 6.24, 10.33], [5.54, 8.9, 0.12], [1.75, 0.85, 3.34], [1.16, 6.35, 4.65], [6.8, 6.57, 5.07], [2.89, 4.68, 2.57], [5.54, 3.1, 0.03], [3.86, 7.17, 6.5], [7.66, 1.03, 8.84], [1.99, 9.91, 6.18], [8.92, 6.84, 2.81]], "O": [[9.27, 3.11, 5.16], [1.45, 9.03, 7.9], [9.38, 9.05, 2.29], [10.0, 5.41, 3.75], [8.56, 3.33, 2.39], [0.06, 1.74, 2.06], [1.78, 6.68, 0.29], [9.43, 8.86, 6.18], [2.48, 6.65, 3.02], [5.45, 10.2, 4.35], [6.82, 8.93, 6.8], [3.68, 2.39, 10.31], [9.95, 6.62, 1.16], [8.48, 6.37, 6.13], [0.85, 2.16, 4.69], [3.1, 6.41, 8.33], [5.56, 7.11, 9.69], [2.66, 2.41, 2.46], [3.01, 0.65, 4.9], [1.88, 4.46, 9.59], [4.15, 7.69, 1.06], [3.83, 0.99, 7.25], [10.64, 9.14, 10.55], [6.6, 4.83, 0.96], [2.26, 8.04, 5.33], [7.51, 7.68, 0.71], [7.6, 2.58, 10.29], [5.9, 2.3, 1.85], [6.9, 4.52, 5.03], [5.69, 4.67, 9.22], [4.49, 4.19, 3.71], [0.69, 0.66, 7.09], [8.87, 1.96, 7.47], [8.91, 9.98, 8.3], [0.29, 5.99, 6.46], [7.11, 5.95, 3.11], [1.66, 4.38, 4.19], [10.35, 4.08, 7.82], [1.01, 4.38, 1.67], [7.58, 4.36, 7.52], [0.54, 10.2, 4.58], [7.07, 10.0, 10.0], [3.97, 4.65, 0.82], [4.95, 7.36, 4.77], [5.65, 6.13, 6.94], [3.94, 9.15, 6.83], [0.23, 6.3, 8.78], [9.47, 0.76, 10.17], [1.83, 0.81, 9.63], [6.66, 1.06, 6.98], [5.64, 1.5, 9.32], [2.32, 9.79, 2.43], [1.9, 3.32, 7.04], [5.63, 9.8, 1.88], [8.39, 7.45, 8.39], [8.27, 0.17, 4.2], [6.48, 2.18, 4.32], [4.18, 9.84, 9.7], [10.22, 3.32, 10.56], [10.64, 7.76, 3.77], [5.22, 3.47, 6.81], [8.68, 5.37, 9.7], [8.1, 0.57, 1.58], [7.94, 8.07, 4.17], [2.74, 5.54, 6.07]], "Si": [[8.33, 8.74, 7.39], [5.95, 4.67, 7.59]], "Ta": [[3.76, 0.88, 9.1], [9.26, 5.72, 7.68], [7.08, 6.1, 10.36], [9.45, 9.41, 4.36], [1.6, 5.13, 7.74], [9.04, 2.21, 0.89]], "Y": [[1.65, 2.59, 0.41], [3.41, 3.01, 5.48], [1.0, 8.18, 1.65], [4.09, 8.6, 3.13]]}}, "density": {"method": "The volume that VASP's r²SCAN+rVV10 gave after the learned potential's quench.", "known_error": "It was 4% from the measured density (root mean square) in 45 oxide glasses and dense films.", "g_per_cm3": 8.37}, "thermal_conductivity": {"method": "Calculated by the harmonic theory of Allen and Feldman, in r²SCAN+rVV10 without spin, by our plane-wave PAW DFT code. That relaxed the cell's atoms again at its volume, to 0.003 eV/Å, and found its force constants by perturbation theory, at 500 eV and Γ. They were interpolated to 4×4×4 wavevectors, with the long-ranged forces of the Born charges. A mode's diffusivity sums its couplings to the others by the heat flux, and we gave that sum's delta function a Gaussian's standard deviation of 1.2 meV, which is four spacings of the lower half of the modes. The modes have Bose–Einstein statistics, and the structure is frozen at every temperature. Anharmonicity, the long free paths of sound waves, any electrons' heat and a film's interfaces are left out.", "known_error": "It usually reads low, and it failed its check on films. For about 55 bulk oxide glasses at room temperature, it gave a median 0.8 of the measured value, and 0.65 to 1.1 for eight in ten. About a quarter of those were measured as diffusivities, which we multiplied by our own heat capacities. For 19 oxide and nitride films the median was 0.8 too, but that range was 0.5 to 1.6, and it predicted the changes between one laboratory's films no better than assuming none. In–Zn and In–Ga–Zn oxides read 0.45 to 0.75, and no oxide of Hf or Zr could be checked. Other temperatures are nearly unchecked, and the cold values can be much lower still, as Si₃N₄'s was at 100 K.", "at_300_k_w_per_m_k": 0.804, "along_x_y_and_z_at_300_k_w_per_m_k": [0.804, 0.767, 0.842], "by_temperature_w_per_m_k": {"100 K": 0.404, "150 K": 0.552, "200 K": 0.664, "250 K": 0.745, "300 K": 0.804, "400 K": 0.879, "500 K": 0.921, "600 K": 0.947}}, "dielectric_response": {"method": "Perturbation theory in r²SCAN+rVV10 by our DFT code, on a shifted 2×2×2 mesh, with the ions' part from the harmonic modes at Γ. One soft mode can dominate that part in a cell.", "known_error": "These weren't themselves checked against measurements. In 356 oxide cells both constants were a median 2% above those of a method in VASP, whose static constant erred by about 25% against measured oxides. That one was 1.6 to 1.8 times too high for five of nine films with much La or Zr, and only 0.4 to 0.6 of the four highest measured constants, those of Nb₂O₅, SrTa₂O₆, LaLuO₃ and a bismuth borate.", "electronic_dielectric_constant": 4.24, "static_dielectric_constant": 17.6, "mean_born_charges_e": {"Hf": 5.02, "O": -2.42, "Si": 3.63, "Ta": 5.66, "Y": 3.99}}, "run_times": ["r²SCAN+rVV10 relaxation, perturbation theory with a field and Allen–Feldman sums in our DFT code (97 atoms): 643 s on 16 vCPUs (AMD EPYC)."]}